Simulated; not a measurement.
{"formula": "Pd7Bi2SbAs2", "space_group": "I4/mmm", "property": "plasma frequency and Fermi velocity", "method": {"name": "r²SCAN", "program": "The DFT code and BoltzTraP2 26.3.1", "known_error": "In our tests on 28 metals, its plasma frequencies missed the measured ones by 13% in the median and were mostly too high, most of all in the magnets Fe and FeSn, at 1.7 and 2.6 times the measured."}, "notes": ["BoltzTraP2 interpolated the bands from 5373 irreducible k-points. The sums over the Fermi surface are at 300 K, without spin–orbit coupling. The plasma frequency is Drude's, unscreened. All electrons are taken to have one mean free path λ, which isn't calculated. Correlations that make electrons heavier are left out."], "caution": "The crystal's structure or ground state is in some doubt; see the notes after the results.", "values": {"plasma_frequency_eV": 4.53, "rms_fermi_velocity_1e5_m_per_s": 6.0, "resistivity_times_mean_free_path_1e-16_ohm_m2": 16.4, "lowest_plasma_frequency_eV": 1.77, "highest_plasma_frequency_eV": 5.41, "resistivity_times_mean_free_path_along_best_axis_1e-16_ohm_m2": 11.8, "resistivity_times_mean_free_path_along_worst_axis_1e-16_ohm_m2": 78.9}, "structure": {"cell": {"a": 3.98, "c": 30.326}, "sites": [["Pd", "2a", 0, 0, 0], ["Pd", "4e", 0, 0, 0.196], ["Pd", "8g", 0, 0.5, 0.0685], ["Bi", "4e", 0, 0, 0.2881], ["Sb", "2b", 0, 0, 0.5], ["As", "4e", 0, 0, 0.1161]], "relaxed_in": "r²SCAN", "starting_structure": "a calculated one from the Alexandria database"}, "ground_state": {"method": "r²SCAN", "program": "dft", "energy_above_hull_meV_per_atom": 45, "magnetic_order": "none"}, "notes_on_the_results": {"notes": ["The plasma frequency is 5.41 eV in the ab plane and 1.77 along c, with a root mean square of 4.53. On their own k-mesh, these sums have 0.44 states per eV and atom at the Fermi level.", "The resistivity times λ is 11.8 × 10⁻¹⁶ Ω m² in the ab plane and 78.9 along c, with a harmonic mean of 16.4.", "The remaining notes are on the crystal's structure and ground state.", "The crystal's relaxation moved far from the starting structure.", "The crystal's relaxation began in space group C2/m with 12 atoms in the primitive cell, and ended within 0.03 Å of the higher symmetry of space group I4/mmm."]}, "run_times": {"this_property": ["r²SCAN single point with band energies, 17 runs (12 atoms, 192 k-points): from 25 s (bands at 113 k-points) to 83 s (bands at 768 k-points) on 16 vCPUs, summing to 14 min.", "BoltzTraP2, band interpolation and Boltzmann transport, 4 runs (12 atoms, 11 bands): from 8 s (113 irreducible k-points) to 20 s (1,944 irreducible k-points) on 4 vCPUs (AMD EPYC), summing to 47 s.", "BoltzTraP2, band interpolation and Boltzmann transport (12 atoms, 11 bands, 5,373 irreducible k-points): 62 s on 32 vCPUs (AMD EPYC).", "Together these used 4.4 vCPU-hours."]}}